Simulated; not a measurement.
{"formula": "La2Au3Ga4Sn", "space_group": "P-4m2", "property": "vacancy", "of": {"defect": "Au vacancy", "site": ["Au", "2g", 0, 0.5, 0.6242], "ends_as": "Ga on Au's site beside a vacancy of Ga", "charge": 0}, "method": {"name": "r²SCAN supercell, relaxed in a fixed cell", "program": "dft", "known_error": "In 25 pure metals the vacancy's energy was 0.3 eV from the measured one on average and up to 1.1 eV off; no alloy or metallic compound was checked, and of magnetic compounds only two oxides, whose O vacancies were 0.3 and 0.9 eV too high."}, "notes": ["It is in a supercell of 50 atoms that repeats every 9.9 Å.", "Its cell was run without spin, so no moment was looked for.", "In the compound the chemical potential of Au is at most its element's, and wherever it is lower, the vacancy costs less by as much.", "An element's sites are numbered in the order in which the structure lists them.", "The values leave out spin–orbit coupling."], "values": {"formation_energy_with_its_atom_put_in_its_element_eV": 0.96, "the_same_with_no_atom_moved_eV": 2.31, "element_as": "fcc Au (space group Fm-3m)", "change_of_net_moment_muB": null}, "structure": {"cell": {"a": 4.432, "c": 10.909}, "sites": [["La", "2g", 0, 0.5, 0.2603], ["Au", "1a", 0, 0, 0], ["Au", "2g", 0, 0.5, 0.6242], ["Ga", "1c", 0.5, 0.5, 0.5], ["Ga", "1d", 0, 0, 0.5], ["Ga", "2g", 0, 0.5, 0.8526], ["Sn", "1b", 0.5, 0.5, 0]], "relaxed_in": "r²SCAN", "starting_structure": "a calculated one from the Alexandria database"}, "ground_state": {"method": "r²SCAN", "program": "dft", "energy_above_hull_meV_per_atom": 15, "magnetic_order": "none"}, "notes_on_the_results": {"notes": ["Of the sites that DFT relaxed, the cheapest is Au2.", "Relaxing moves the nearest atoms: 5 Ga by 0.11 to 2.14 Å inwards. One Ga atom moves into the empty site and leaves its own, so the defect is an antisite beside a vacancy of Ga. The distances that shorten by 0.4 Å or more, to under 3.6 Å, are 4 Ga–Ga from 4.44 to 2.68 Å and 1 Sn–Sn from 4.43 to 3.55 Å.", "A learned potential (PET-OMat) gave DFT its first guesses, and found no other low minimum by pushing the atoms around this vacancy. From the undistorted crystal, DFT reached the same energy. Also relaxed: Au1, 0.36 eV higher (its largest move is Ga's 0.21 Å). That comparison is only on the relaxation's coarser k-points."]}, "run_times": {"this_property": ["The learned potential PET-OMat, relaxations of a supercell with a vacancy (49 atoms, 2 defect positions): 37 s on 16 vCPUs (Intel Xeon).", "r²SCAN relaxation in a fixed cell, 4 runs (18 k-points): from 49 s (50 atoms, 6 steps) to 2.4 min (49 atoms, 5 steps) on 16 vCPUs, summing to 6.5 min.", "r²SCAN single point, 4 runs: from 28 s (49 atoms, 18 k-points) to 8.2 min (49 atoms, 144 k-points) on 16 vCPUs, summing to 9.9 min.", "r²SCAN single point (10 atoms, 90 k-points): 36 s on 4 vCPUs (Intel Xeon).", "Together these used 4.6 vCPU-hours.", "Its runs, timed or not, include those on the perfect crystal, but not any shared ones behind its element's energy."]}}